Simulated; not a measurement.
{"formula": "BaSrMgS3", "space_group": "Pnma", "property": "lattice thermal conductivity", "of": {"temperature_K": 600}, "method": {"name": "the phonons' Boltzmann equation with three-phonon, four-phonon and isotope scattering, and wave-like tunnelling between branches, on forces from r²SCAN+rVV10", "program": "The DFT code, phono3py 4.13 and FourPhonon 1.3, with our own scripts for the force constants", "known_error": "In our test of r²SCAN near 300 K on 7 crystals with such strongly damped phonons, it was typically a factor of 1.4 from the measured value, and mostly too low."}, "notes": ["Ba and Sr are ordered here on sites with like surroundings, over which a real sample may mix them at random. The conductivity is the ordered model's. Scattering by disorder is left out, so the disordered alloy's may be several times lower, above all where it mixes unlike masses.", "The conductivity is a mean over directions, for the perfect lattice as it is at 0 K, whether or not that survives to this temperature.", "The force constants were fitted to the forces in 58 randomly displaced supercells, with Born charges found by perturbation theory with r²SCAN.", "The strongest bonds set the cubic forces' share, which says little of a loosely held atom.", "The carriers' medians are weighted by the heat that each mode carries, and that of the free path needn't be the product of the other two. These medians follow whichever modes still carry the heat, so more scattering can raise them.", "Branches are counted from the lowest at each wavevector.", "The phonons' mesh has 273 wavevectors, and a listed mode's share of the heat is that of all its equivalent wavevectors together. The modes nearest Γ also stand for the longer waves that the mesh misses, so their shares, and those of the lowest frequencies, depend on the mesh.", "Tunnelling between branches is in the conductivity, and is left out of the shares of the heat and of the medians.", "An element's sites are numbered in the order in which the structure lists them.", "Wavevectors q are in the reciprocal axes of the conventional cell.", "The remaining notes are on the crystal's structure and ground state.", "The gap in r²SCAN+rVV10 is typically 20 to 30% too narrow, by our tests."], "caution": "Some of these results are doubtful; see the notes after them.", "values": {"conductivity_W_per_m_K": 1.2, "conductivity_by_axis_W_per_m_K": {"a": 1.1, "b": 1.6, "c": 0.95}, "isotopically_pure_conductivity_W_per_m_K": 1.2, "conductivity_in_100_nm_grains_W_per_m_K": 1.0, "conductivity_by_axis_within_one_100_nm_grain_W_per_m_K": {"a": 0.9, "b": 1.4, "c": 0.78}, "frequency_below_which_heat_is_carried_in_100_nm_grains_cm-1": {"50%": 48, "90%": 179}, "percent_of_heat_by_the_lowest_three_branches_in_100_nm_grains": 48, "lattice_thermal_diffusivity_mm2_per_s": 0.78, "isochoric_heat_capacity_MJ_per_m3_K": 1.57, "heat_carriers": {"median_free_path_nm": 15, "median_speed_km_per_s": 2.5, "median_lifetime_ps": 6.0, "percent_of_heat_capacity_that_carries_half_the_heat": 0.73}, "frequency_below_which_heat_is_carried_cm-1": {"50%": 41, "90%": 157}, "percent_of_heat_by_frequency_cm-1": {"0 to 25": 15, "25 to 50": 46, "50 to 75": 16, "75 to 100": 7, "100 to 125": 4, "125 to 150": 1, "150 to 175": 2, "175 to 200": 2, "200 to 225": 1, "225 to 250": 0, "over 250": 5}, "percent_of_heat_by_branch": {"1": 16, "2": 21, "3": 17, "4": 6, "5": 11, "6": 2, "7 to 72": 25}, "modes_that_carry_the_most_heat": [{"branch": 3, "at": "q = (0, 1/13, 0)", "equivalent_wavevectors": 2, "frequency_cm-1": 30, "speed_km_per_s": 4.7, "lifetime_ps": 20, "percent_of_heat": 4.2}, {"branch": 3, "at": "q = (1/7, 0, 0)", "equivalent_wavevectors": 2, "frequency_cm-1": 26, "speed_km_per_s": 4.7, "lifetime_ps": 22, "percent_of_heat": 3.6}, {"branch": 5, "at": "q = (1/7, 0, 1/3)", "equivalent_wavevectors": 4, "frequency_cm-1": 41, "speed_km_per_s": 4.5, "lifetime_ps": 10, "percent_of_heat": 3.4}, {"branch": 1, "at": "q = (1/7, 1/13, 0)", "equivalent_wavevectors": 4, "frequency_cm-1": 22, "speed_km_per_s": 2.6, "lifetime_ps": 29, "percent_of_heat": 2.9}, {"branch": 5, "at": "q = (1/7, 1/13, 1/3)", "equivalent_wavevectors": 8, "frequency_cm-1": 49, "speed_km_per_s": 4.0, "lifetime_ps": 6.0, "percent_of_heat": 2.8}, {"branch": 2, "at": "q = (1/7, 1/13, 1/3)", "equivalent_wavevectors": 8, "frequency_cm-1": 30, "speed_km_per_s": 2.6, "lifetime_ps": 13, "percent_of_heat": 2.5}, {"branch": 5, "at": "q = (0, 1/13, 1/3)", "equivalent_wavevectors": 4, "frequency_cm-1": 41, "speed_km_per_s": 4.4, "lifetime_ps": 7.1, "percent_of_heat": 2.3}, {"branch": 2, "at": "q = (1/7, 0, 0)", "equivalent_wavevectors": 2, "frequency_cm-1": 15, "speed_km_per_s": 2.8, "lifetime_ps": 38, "percent_of_heat": 2.3}], "heat_capacity_weighted_anharmonic_linewidth_percent_of_frequency": 4.4, "cubic_forces_at_classical_thermal_displacements_percent_of_harmonic": 26, "four_phonon_percent_of_heat_carrying_phonons_scattering": 11, "tunnelling_percent_of_conductivity": 18}, "structure": {"cell": {"a": 8.731, "b": 4.16, "c": 17.116}, "sites": [["Ba", "4c", 0.2297, 0.25, 0.0439], ["Sr", "4c", 0.0802, 0.25, 0.7814], ["Mg", "4c", 0.1229, 0.25, 0.367], ["S", "4c", 0.0122, 0.25, 0.6005], ["S", "4c", 0.179, 0.25, 0.2287], ["S", "4c", 0.3771, 0.25, 0.4205]], "relaxed_in": "r²SCAN+rVV10", "starting_structure": "a calculated one from the Open Quantum Materials Database"}, "ground_state": {"method": "r²SCAN+rVV10", "program": "dft", "energy_above_hull_meV_per_atom": 32, "magnetic_order": "none"}, "notes_on_the_results": {"notes": ["The conductivity would be 11% higher without four-phonon scattering, and unchanged in the relaxation-time approximation.", "Our own correction for the longest sound waves, which phono3py's mesh samples poorly, gives 12% of the conductivity.", "The grains' walls are taken to scatter every phonon. The conductivity in grains includes 0.23 W/(m K) of tunnelling, which was calculated again with the walls' scattering added to the modes' widths. The values by axis within one grain include tunnelling.", "Tunnelling isn't calculated again for the mean values without four-phonon scattering and with one isotope of each element, but is held at 0.23 W/(m K).", "By the fitted force constants, the lowest optical mode at Γ is 43 cm⁻¹, moving the atoms mostly along b, with 75% of its kinetic energy on Ba and 20% on S (14% on S3); and the lowest mode of the waves that double the cell, at q = (0, 0, 1/2), is 25 cm⁻¹, moving the atoms mostly along b, with 44% of its kinetic energy on Ba, 26% on S and 23% on Sr. Under 40 cm⁻¹ the fit can be off by tens of cm⁻¹, and can hide a weak instability. A mode can be low because its atoms are heavy, so these shares needn't show which atom is held most loosely.", "At 600 K its phonons are strongly damped. Heat then also shifts their frequencies, which is left out, and can change the value by a third or more.", "A separate calculation of its harmonic spectrum, by frozen waves, found no imaginary mode at its own wavevectors."]}, "run_times": {"this_property": ["Drawing of randomly displaced supercells: 1 s on 4 vCPUs (AMD EPYC).", "r²SCAN+rVV10 single point, 62 runs: from 9 s (96 atoms, 2 k-points) to 95 s (120 atoms, 12 k-points) on 16 vCPUs (AMD EPYC), summing to 24 min.", "r²SCAN DFPT permittivity and Born charges with their ground state (24 atoms, 30 k-points, further k-points of its own for the field's response): 30 s on 16 vCPUs (AMD EPYC).", "phono3py and FourPhonon, phonon Boltzmann transport with three-phonon scattering and randomly sampled four-phonon processes, after a fit of force constants to given forces (24 atoms, 273 three-phonon q-points): 4.1 min on 16 vCPUs (Intel Xeon).", "Together these used 7.6 vCPU-hours."]}}